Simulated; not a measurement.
{"formula": "Co2Rh3Pd", "space_group": "Cmcm", "property": "magnetocrystalline anisotropy and orbital moments", "method": {"name": "r²SCAN with spin–orbit coupling, in the projected form, by second variation, summed by tetrahedra, without the spins' canting", "program": "dft", "known_error": "On 20 ferromagnetic metals in our tests, given their measured structures and orders, it had the measured easy direction for 16 and the anisotropy constant within a factor of two for 10, but another order can reverse its sign. r²SCAN has no unique form for spins that can tilt. On 60 random magnets with small cells, in the DFT code but with smearing, older PAW data and coarser k-meshes, the spin–orbit part in its multicollinear form, which we trust less, differed from the projected form's by a median of 21%, and had the other sign for 6."}, "notes": ["The anisotropy field is 2K/M, the magnetic hardness is √(K/μ₀M²), and the bound on the energy product is for a coercivity as large as that field.", "The anisotropy is for 0 K, and includes the dipolar energy. We haven't tested the orbital moments against measurements.", "An element's sites are numbered as they come in the structure.", "The remaining notes are on the crystal's structure and ground state.", "r²SCAN puts the magnetic metals Cr, Fe and Co too low in energy beside many of their compounds, so one that has been made can seem unstable, most of all where that element is among its competing phases.", "r²SCAN can give a metal moments that are too large, or that the real one lacks, and can choose the wrong order."], "caution": "Some of these results are doubtful; see the notes after them.", "values": {"anisotropy_constant_MJ_per_m3": 0.5, "anisotropy_energy_meV_per_magnetic_atom": 0.12, "easy_axis": "a", "hard_axis": "c", "direction_is_clear_of_the_k_point_error": true, "anisotropy_field_T": 1.2, "magnetic_hardness_parameter": 0.76, "bound_on_the_energy_product_kJ_per_m3": 215, "spin_magnetisation_T": 1.04, "orbital_moments_μB": {"spins along a": {"Co1": 0.093, "Co2": 0.09, "Rh1": 0.055, "Rh2": 0.065, "Pd": 0.022}, "spins along b": {"Co1": 0.1, "Co2": 0.1, "Rh1": 0.039, "Rh2": 0.06, "Pd": 0.022}}}, "structure": {"cell": {"a": 2.685, "b": 13.766, "c": 8.643}, "sites": [["Co", "4a", 0, 0, 0], ["Co", "4c", 0, 0.4465, 0.25], ["Rh", "4c", 0, 0.1038, 0.25], ["Rh", "8f", 0, 0.3431, 0.5003], ["Pd", "4c", 0, 0.7806, 0.25]], "relaxed_in": "r²SCAN", "starting_structure": "a calculated one from the Alexandria database"}, "ground_state": {"method": "r²SCAN", "program": "dft", "energy_above_hull_meV_per_atom": 73, "magnetic_order": "ferromagnetic"}, "notes_on_the_results": {"notes": ["Spin–orbit coupling is added to the collinear state by second variation. In r²SCAN the spin moments within atomic spheres are Co1 2.20, Co2 2.28, Rh1 0.83, Rh2 0.87, Pd 0.36 μB. The magnetic atoms are taken to be those of Co1 and Co2.", "The easiest direction is a. Spins along b cost 0.125 meV per magnetic atom more, and along c, the hardest, 0.224. The barrier between the first two is K = 0.50 MJ/m³, to within about 0.07 from the k-points and how they are summed.", "In meV per magnetic atom, the energy along b less that along a is made of +0.061 from spin–orbit coupling in second variation with smearing, +0.033 from removing the smearing and +0.031 from the dipolar fields between the atoms (without a sample's shape). Half the change in each element's spin–orbit energy is Co +0.133, Rh −0.185, Pd +0.116. That splits what two elements cause together equally between them, and would add up to the first part if second order were exact. The shares leave out what removing the smearing adds, so they are at best a rough guide to which element causes the anisotropy.", "Orbital moments are means over a site's atoms, projected on orthogonalised (Löwdin) atomic orbitals, in second variation, and positive where parallel to the atom's spin.", "The elements' parts nearly cancel, so second variation may be far off a self-consistent result.", "The dipolar part is summed over the spin density of the run without spin–orbit coupling. It leaves out each atom's field on itself, taking an atom to be all the points that lie nearest to it. With touching spheres as the atoms, it would be +0.030 meV per magnetic atom, in place of +0.031.", "In its projected form, r²SCAN sees the spin density only along the direction that is being tested, so a tilt of the spins away from that direction has no exchange field. Symmetry lets the spins cant when they lie along some of these directions. The projected form leaves out the energy of that canting, which can exceed the whole anisotropy, and reverse its sign.", "The finest k-mesh has 7,290 points. The directions' energies are summed on it by tetrahedra, which have no smearing but converge more slowly with the k-mesh. The density, the spin and orbital moments and the elements' shares have a Gaussian smearing of 0.1 eV. The PAW data and the cutoff, of 561 eV, are the defaults of the DFT code.", "The remaining notes are on the crystal's structure and ground state.", "The ground state leaves out spin–orbit coupling, which is strong on Rh, and can change or remove the moments, and with them the order and any gap."]}, "run_times": {"this_property": ["r²SCAN single point (12 atoms, 270 k-points, spin-polarised): 31 s on 8 vCPUs (Intel Xeon).", "NumPy and SciPy, dipolar sum over the spin density: 6 s on 8 vCPUs (Intel Xeon).", "r²SCAN single point with force-theorem magnetic anisotropy, continued from the converged state, 2 runs (12 atoms, 270 k-points, spin-polarised): 4.2 min (2,160-point k-mesh for the non-self-consistent bands) and 11 min (7,290-point k-mesh for the non-self-consistent bands) on 8 vCPUs (Intel Xeon).", "Together these used 2.1 vCPU-hours."]}}